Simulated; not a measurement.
{"formula": "Li3Sr2IrO6", "space_group": "P-1", "property": "magnetic ordering temperature, exchange couplings and magnons", "method": {"name": "r²SCAN fit to collinear orders' energies, with a classical Monte Carlo", "program": "The DFT code and UppASD 6.0.2", "known_error": "On insulators in our tests, it came within a quarter of the measured ordering temperature for 8 of 17, and was mostly too high."}, "notes": ["These values belong to the calculated collinear order, which may well not be the real one, and another order would have others.", "The couplings are from the energies of collinear orders, with the relaxed crystal held. 17 runs were made, in cells of up to 48 atoms. The k-meshes have 30 to 80 points.", "The model leaves out anisotropy, which can hold a collinear order against a small gain.", "The Curie–Weiss temperature is much rougher than an ordering temperature, and can have the wrong sign where couplings compete.", "A coupling's neighbours are the number of such pairs that an atom of its first site has, on average.", "With the same couplings, quantum spins S would have mean-field and Curie–Weiss temperatures (S + 1)/S times as large as these classical ones.", "The values leave out spin–orbit coupling.", "The remaining notes are on the crystal's structure and ground state.", "With spin–orbit coupling a gap in r²SCAN is usually too narrow, so it needn't be nearer the real one than the gap without.", "The magnetic orders were compared without spin–orbit coupling, which is strong on Ir, and can change which is lowest.", "r²SCAN can choose the wrong magnetic order, or give one to a crystal that really has none."], "caution": "Some of these results are doubtful; see the notes after them.", "values": {"neel_temperature_K": null, "mean_field_temperature_K": null, "curie_weiss_temperature_K": 12, "model_keeps_the_order": false, "magnon_bandwidth_meV": null, "mean_spins_with_what_they_induce_μB": {"Ir": 2.0}, "chief_couplings": [{"pair": "Ir–Ir", "distance_Å": 5.2, "neighbours": 2, "spins": "parallel", "J_meV": 1.54}, {"pair": "Ir–Ir", "distance_Å": 5.63, "neighbours": 2, "spins": "opposed", "J_meV": 0.84}, {"pair": "Ir–Ir", "distance_Å": 6.08, "neighbours": 2, "spins": "opposed", "J_meV": -0.63}, {"pair": "Ir–Ir", "distance_Å": 6.08, "neighbours": 2, "spins": "parallel", "J_meV": 0.63}, {"pair": "Ir–Ir", "distance_Å": 6.35, "neighbours": 2, "spins": "opposed", "J_meV": -0.58}, {"pair": "Ir–Ir", "distance_Å": 7.28, "neighbours": 2, "spins": "opposed", "J_meV": -0.07}, {"pair": "Ir–Ir", "distance_Å": 7.53, "neighbours": 2, "spins": "parallel", "J_meV": -0.16}]}, "structure": {"cell": {"a": 5.202, "b": 5.629, "c": 6.076, "alpha": 62.53, "beta": 79.98, "gamma": 71.63}, "sites": [["Li", "1a", 0, 0, 0], ["Li", "2i", 0.0041, 0.6075, 0.7888], ["Sr", "2i", 0.4709, 0.8447, 0.3409], ["Ir", "1e", 0.5, 0.5, 0], ["O", "2i", 0.2436, 0.8421, 0.748], ["O", "2i", 0.2659, 0.5444, 0.2713], ["O", "2i", 0.2672, 0.278, 0.9853]], "relaxed_in": "r²SCAN", "starting_structure": "a guess, made by putting other elements into a structure that a learned potential had relaxed, and scaling its cell"}, "ground_state": {"method": "r²SCAN", "program": "dft", "energy_above_hull_meV_per_atom": 106, "magnetic_order": "antiferromagnetic", "kind_of_order_is_decided_in_this_method": false}, "notes_on_the_results": {"notes": ["They are fitted to E = −Σ J e·e over pairs of unit vectors, so a positive J favours parallel spins. There are 7 couplings, out to 7.5 Å, which take in those of longer bonds. The fit misses the energies by 0.01 meV per spin, where those energies span 6.8 meV per spin.", "All of one atom's couplings add up to: Ir +4.91 meV. In such a sum each counts as positive where it favours this order. In the model, parallel spins lie 0.88 meV per spin above this order, with the structure held.", "Cooled in UppASD, the model ends in a spiral or canted state, 0.04 meV per spin below this order. That gain is 1.4% of the cooled state's energy. In that state the Ir–Ir pairs at 5.63 Å that are opposed in this order have a mean cosine of −0.40, and the Ir–Ir pairs at 6.35 Å that are opposed in this order have a mean cosine of −0.65.", "In a classical Monte Carlo (UppASD) the cooled state orders at 10 K, against 19 K in mean field. Since that state isn't the collinear order that was calculated, neither of its temperatures is given as a value.", "The remaining notes are on the crystal's structure and ground state.", "The crystal's relaxation began in space group C2/m with 12 atoms in the primitive cell, and didn't keep that symmetry.", "The magnetic order is undecided, since the lowest states are too close to rank with confidence.", "The gap depends on the order: in r²SCAN and on the same k-points, another state, with a net moment of 2.0 μB per formula unit, has a gap that is 0.07 eV narrower.", "Without a U, the gap in r²SCAN of a compound with moments on an open d shell can be several times too narrow.", "By the formula's charges, its Ir has four 5d electrons, and in an octahedron spin–orbit coupling usually leaves such an ion with no moment (J = 0). So the real crystal may well have no moments on Ir, and no order of them. In our tests K₂OsBr₆ and Ba₂YIrO₆ kept their moments even with the coupling, though both are really non-magnetic (Warzanowski et al., doi:10.1103/PhysRevB.108.125120, 2023; and Hammerath et al., arXiv:1707.06027, 2017)."]}, "run_times": {"this_property": ["r²SCAN single point, 17 runs (spin-polarised): from 23 s (24 atoms, 80 k-points) to 47 s (48 atoms, 36 k-points) on 16 vCPUs (Intel Xeon), summing to 9.4 min.", "UppASD, classical Heisenberg Monte Carlo temperature scan with the model's ground state (2 spins and 14 couplings per cell, supercells of some thousands of spins): 47 s on 16 vCPUs (AMD EPYC).", "Together these used 2.7 vCPU-hours."]}}